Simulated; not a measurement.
{"formula": "HgScNpO6", "space_group": "P312", "property": "effective masses", "method": {"name": "r²SCAN without spin–orbit coupling or phonons, as the bare bands' conductivity masses, averaged over each edge's carriers at 300 K", "program": "The DFT code and BoltzTraP2 26.3.1"}, "notes": ["A carrier's mass is the harmonic mean over directions.", "The distance to the next band is the least at one k-point, among the states within 0.1 eV of the edge.", "A density-of-states mass gives the effective density of states at 300 K, and can lie under the conductivity mass where a band isn't parabolic.", "In reality an actinide's 5f bands are much changed by spin–orbit coupling and by correlation, which are left out, so the figures for any edge that is made of them are only a rough guide.", "Coordinates of k are in the reciprocal axes of the conventional cell.", "The remaining notes are on the crystal's structure and ground state.", "Where empty 5f levels set the gap, that in r²SCAN can be far narrower than a hybrid functional's, and we haven't tested it against measurement.", "With spin–orbit coupling a gap in r²SCAN is usually too narrow, so it needn't be nearer the real one than the gap without."], "caution": "Some of these results are doubtful; see the notes after them.", "structure": {"cell": {"a": 5.538, "c": 4.707}, "sites": [["Hg", "1a", 0, 0, 0], ["Sc", "1d", "1/3", "2/3", 0.5], ["Np", "1f", "2/3", "1/3", 0.5], ["O", "6l", 0.368, 0.0121, 0.7221]], "relaxed_in": "r²SCAN", "starting_structure": "a calculated one from the Alexandria database"}, "values": {"electron_mass_mₑ": 19, "electron_masses_by_direction_mₑ": {"in the ab plane": 38, "along c": 9.8}, "electron_density_of_states_mass_mₑ": 14, "effective_density_of_conduction_states_at_300_K_per_cm3": 1.4e+21, "conduction_bottom_at": "A", "distance_to_the_next_conduction_band_eV": 0.22, "hole_mass_mₑ": 3.4, "hole_masses_by_direction_mₑ": {"in the ab plane": 4.4, "along c": 2.4}, "hole_density_of_states_mass_mₑ": 5.7, "effective_density_of_valence_states_at_300_K_per_cm3": 3.5e+20, "valence_top_at": "near k = (0.32, 0.32, 0.2)", "distance_to_the_next_valence_band_eV": 0.26}, "ground_state": {"method": "r²SCAN", "program": "dft", "energy_above_hull_meV_per_atom": 104, "magnetic_order": "none"}, "notes_on_the_results": {"notes": ["HSE06 puts the conduction bottom at Γ, so the electrons' masses may differ from these.", "The gap of these bands, 1.10 eV, is well under HSE06's with spin–orbit coupling, 2.16, so their edges may be other states than the real ones, or have other shapes."], "on_the_method": {"known_error": "We have no test on bands as narrow as its electrons' and holes', whose masses depend strongly on the functional, and whose real carriers often hop as small polarons."}}, "run_times": {"this_property": ["r²SCAN single point with band energies, 2 runs (9 atoms, 80 k-points): 10 s (bands at 1 k-point) and 22 s (bands at 70 k-points) on 4 vCPUs (Intel Xeon).", "r²SCAN single point with band energies, 3 runs (9 atoms, 80 k-points): from 12 s (bands at 320 k-points) to 14 s (bands at 266 k-points) on 16 vCPUs (Intel Xeon), summing to 38 s.", "BoltzTraP2, band interpolation and Boltzmann transport (9 atoms, 5 bands, 296 irreducible k-points): 4 s on 4 vCPUs (AMD EPYC).", "Together these used 13 vCPU-minutes."]}}